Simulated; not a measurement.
{"formula": "K3AgS2", "space_group": "R-3c", "property": "band gap", "method": {"name": "HSE06, without phonons or spin–orbit coupling, but for the values that name the coupling", "program": "dft", "known_error": "In our tests on 80 compounds of Cu or Ag, HSE06 missed the measured gap by 0.35 eV on average, and was usually too narrow."}, "notes": ["Coordinates of k are in the reciprocal axes of the conventional cell."], "values": {"band_gap_eV": 3.39, "gap_type": "indirect", "valence_top_at": "zone-boundary point k = (0, 0.5, 1)", "conduction_bottom_at": "Γ", "least_direct_gap_eV": 3.51, "least_direct_gap_at": "Γ", "band_gap_with_spin_orbit_eV": 3.38}, "structure": {"cell": {"a": 8.486, "c": 17.916}, "sites": [["K", "18e", 0.2776, 0, 0.25], ["Ag", "6b", 0, 0, 0], ["S", "12c", 0, 0, 0.1304]], "relaxed_in": "r²SCAN+rVV10", "starting_structure": "a calculated one, made by putting other elements into a structure from the Materials Project or the Crystallography Open Database and relaxing it with the learned potential PET-OMat"}, "ground_state": {"method": "r²SCAN+rVV10", "program": "dft", "energy_above_hull_meV_per_atom": 0, "band_gap_eV": 2.71, "magnetic_order": "none"}, "notes_on_the_results": {"notes": ["The gap with spin–orbit coupling is HSE06's, less the 0.01 eV that the coupling takes from the gap in r²SCAN on this structure."]}, "run_times": {"this_property": ["HSE06 single point with band energies (12 atoms, 3×3×3 k-mesh, bands at 3 k-points): 17 s on 16 vCPUs (AMD EPYC).", "r²SCAN single point, 2 runs (12 atoms): 9 s (3×3×3 k-mesh) and 13 s (5×5×5 k-mesh) on 4 vCPUs (Intel Xeon).", "r²SCAN single point with band energies, 2 runs (12 atoms, 3×3×3 k-mesh): 11 s (bands at 19 k-points) and 34 s (bands at 43 k-points) on 4 vCPUs (Intel Xeon).", "r²SCAN+SOC single point with band energies (12 atoms, 3×3×3 k-mesh, with a search for the band edges over many further k-points): 15 s on 16 vCPUs (Intel Xeon).", "Together these used 13 vCPU-minutes.", "Of these, the runs added for a study of the band edges with spin–orbit coupling (methods run: r²SCAN, r²SCAN+SOC) used 8.5 vCPU-minutes.", "A calculation may also rest on runs that weren't added for it."]}}